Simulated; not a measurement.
{"step": "MoO2I2* → MoO2I* + I*", "covered_by": "H*, 12 in the cell, or 10.8 a nm²", "face": "Mo(321)", "about": "Part of a network of reactions for the thermal atomic layer deposition of Mo on itself. The slab was cut from the crystal at rev-vdW-DF2's lattice (a = 3.149 Å), and is 8.2 Å thick, with its lowest 45% of atoms held. It has narrow (110) terraces, between close-packed steps. In rev-vdW-DF2's tests of this slab with Cl, CO and an adatom, a finer k-mesh than the energies' moved an energy of adsorption by up to 0.02 eV (0.9%), a wider cell (where the site was the same) by 0.010 eV (0.5%), and more held layers by 0.007 eV (0.4%), where the percentages are of those energies' mean size.", "method": "Plane-wave PAW DFT in our DFT code. rev-vdW-DF2 made the structures and vibrations, from starts that learned potentials proposed, and r²SCAN+rVV10, optB88-vdW and RPBE are single points on those structures. optB88-vdW is close kin to rev-vdW-DF2, so their agreement shows little. RPBE has no dispersion, so it binds large fragments too weakly, to the slab and to each other. A star marks what is adsorbed. Energies are electronic, with no zero-point energy unless they say so. PET-MAD ran with D3 dispersion. The slab is Mo66, with its lowest 30 atoms held, in a cell of 1.11 nm² by 25 Å, with a dipole correction. Its k-mesh is 2×2 shifted for structures and 3×3 for energies, which are extrapolated from a Gaussian smearing of 0.2 eV. Each energy had a search for lower electronic states. rev-vdW-DF2's also tested for a magnet, and the other methods have spin only where it found one. In a bond or a structure the slab's atoms are marked (s) and the layer's (l), and z is from the slab's highest atom under the layer alone. Atoms count as bonded within 1.22 times the sum of their covalent radii plus 0.1 Å, and hollows of different stacking aren't told apart. Wavenumbers are with the slab held still, so by the reduced mass the stretch of a bond to one of its atoms is too low, by up to about half where that atom is much the lighter. The layer is held still too, so the stretch of a heavy atom's bond to one of its light atoms can be several times too low. The layer's copies are spectators, and whatever the equation names is added to them. Every structure has that same count, which stay whole on the slab but are arranged anew, and its energy is taken against the layer alone, as its own search arranged it, which needn't be the lowest way. What is added can squeeze the spectators into the rest of a small cell, which can cost more than on a wide face at this coverage. Only a metal atom that is added, bare or in a complex, may bond to spectators, and not if one of its ligands is their like. Any other bond to one counts as another species, and so as another step. Whether such a layer would form, or last at a process's temperature, isn't tested here. Each reactant and product is at its lowest found, in a cell of its own with the whole layer. But MoO2I2* was sought by landing the free molecule, so a lower form may lie behind a barrier. A path may pass through such a form, and the values still count from the given one.", "the_layer_alone_in_rev-vdW-DF2": {"copies_by_their_bonds": {"H to 3 Mo": 6, "H to 2 Mo": 6}}, "search": "The learned potential PET-MAD began 18 scans and 40 guesses with the bonds half made, tried tops in 64 further arrangements of the spectators, and refined the lowest. DFT tried 2 of its lowest paths, and a lower one may exist. Moves between sites, of the spectators too, are taken to be faster than the step.", "known_errors": ["Against 15 barriers of small molecules on Ru, Rh, Ir and NiAl, derived from measurements (three are those of functionals that match molecular beams, one of them RPBE), the mean absolute error was 0.41 eV (46% of the mean size) in rev-vdW-DF2, 0.50 (55%) in r²SCAN+rVV10, 0.35 (39%) in optB88-vdW and 0.16 (18%) in RPBE. On average rev-vdW-DF2 put the 7 from the gas 0.56 eV (77%) too low, the 5 splittings on the surface 0.29 eV (31%) too low and the 3 recombinations 0.28 eV (22%) too high. In rev-vdW-DF2, 29 differences between them of over 0.2 eV (0.87 on average) were 58% off, and 86% had the right sign. So rev-vdW-DF2 missed our pass mark (0.2 eV and 25%, with differences under 50% off and 85% right in sign). RPBE met it. Trends between faces are barely tested. No measured case had a halogen, a precursor or a large ligand, or was on Mo or a silicide.", "In all 26 whole reactions that were checked against tabulated enthalpies (of metal halides, carbonyls and RuO₄), all four methods put the way from the gaseous precursor to the film too far uphill, by a mean 1.6 to 1.9 eV a molecule (47% to 57% of the mean size). Their spread doesn't show this error, and how it's shared among the steps is unknown.", "That check is of clean faces. Among spectators only two values were checked, water's binding among O on Ru and CO's barrier to burning among O on Rh (with 0.44 of a layer, against the measured 0.5), and the mean absolute error was 0.18 eV (20% of the mean size) in rev-vdW-DF2, 0.33 (37%) in r²SCAN+rVV10, 0.18 (21%) in optB88-vdW and 0.27 (30%) in RPBE. These are too few for a pass.", "A lower arrangement may exist. A fragment that is no step's reactant has seldom had such a start.", "Of 161 random states and tops on covered faces, a search twice as long from another seed found one lower by over 0.1 eV for 29 (18%), by 1.12 eV at most, and only a higher one for 25. It found one for 1 of the 2 that had none.", "In 14 random cases with no spin in the narrower cells, VASP's r²SCAN+rVV10 gave the saddles' heights over their two ends within 0.008 eV of this program's on average (1.0% of their mean size), and 0.04 eV at worst."], "outcome": "The top is a saddle that was converged on DFT's forces, with a negative curvature along its mode. DFT relaxations from its two sides gave the structures before and after it. Those could stop at 0.05 eV/Å, so either may be a shelf and no true minimum.", "top_above_the_reactants_eV": {"covered": {"rev-vdW-DF2": 0.15, "r²SCAN+rVV10": 0.12, "optB88-vdW": 0.15, "RPBE": 0.03, "range": "0.12 eV, 107% of their mean size (0.03 eV without RPBE)"}, "clean": {"rev-vdW-DF2": 0.19, "r²SCAN+rVV10": 0.18, "optB88-vdW": 0.2, "RPBE": 0.15}}, "top_above_the_free_molecule_eV": {"covered": {"rev-vdW-DF2": -5.15, "r²SCAN+rVV10": -5.73, "optB88-vdW": -4.88, "RPBE": -2.67, "range": "3.06 eV, 66% of their mean size (0.85 eV without RPBE)", "signs": "agree"}, "clean": {"rev-vdW-DF2": -6.87, "r²SCAN+rVV10": -7.64, "optB88-vdW": -6.7, "RPBE": -4.66}}, "rise_of_the_top_from_the_clean_face_eV": {"rev-vdW-DF2": 1.72, "r²SCAN+rVV10": 1.91, "optB88-vdW": 1.82, "RPBE": 1.99, "range": "0.27 eV, 15% of their mean size (0.19 eV without RPBE)", "signs": "agree"}, "entrance": "PET-MAD pressed the molecule through the layer onto the slab and lifted it off in several ways, and DFT relaxed only the highest point of the lowest one or two, with the height of its centre held and springs that keep its bonds from stretching far, which can raise it. A point whose layer then moved by over 0.8 Å is passed over, so the easiest way in may be lower. It lay 3.5 Å from the slab, and at -0.42 eV against the free molecule in rev-vdW-DF2. So no clear barrier over the gas was seen, but the potential may hide one further in.", "rates": {"about": "By transition-state theory, at kT/h over the highest in free energy of the top and the two sides, with no tunnelling, diffusion or count of equivalent paths. Where two fragments meet, a constant is per site, and is to be multiplied by both coverages. The adsorbate's atoms vibrate harmonically on a rigid slab, with imaginary modes and those under 50 cm⁻¹ raised to that, which understates the entropy of what is loosely bound. They leave out the layer's own vibrations and the entropy of its arrangements. The products apart have no energy here, so no rise to them is counted.", "°C": [200, 300, 400], "forward": {"rev-vdW-DF2_zero_point_change_to_the_top_eV": -0.01, "rev-vdW-DF2_prefactor_over_the_top_at_300_°C_per_s": "4.6e+12", "log10_rate_constant_per_s": {"rev-vdW-DF2": [11.2, 11.5, 11.6], "r²SCAN+rVV10": [11.5, 11.7, 11.9], "optB88-vdW": [11.1, 11.4, 11.6], "RPBE": [12.4, 12.5, 12.5], "range": [1.3, 1.1, 0.9], "range_without_RPBE": [0.4, 0.3, 0.3]}}, "from_the_gas": {"about": "Of an ideal gas that is trapped at every collision, and then either leaves or takes this step, on 15 sites a nm². It assumes a free way to where the path begins, which may be a ready hole in the layer, so the real chance may be orders of magnitude lower.", "collisions_per_site_and_s_at_10_Pa": [4100.0, 3800.0, 3500.0], "log10_chance_per_collision_if_the_way_in_is_free": {"rev-vdW-DF2": [0.0, 0.0, 0.0], "r²SCAN+rVV10": [0.0, 0.0, 0.0], "optB88-vdW": [0.0, 0.0, 0.0], "RPBE": [0.0, 0.0, 0.0], "range": [0.0, 0.0, 0.0], "range_without_RPBE": [0.0, 0.0, 0.0]}}}, "in_rev-vdW-DF2": {"apart": {"MoO2I2*": "Mo to 5 Mo; I to 3 Mo; I to 1 Mo; O to 2 Mo; O to 3 Mo"}, "along_the_path": {"before": {"eV_against_the_top_on_the_structures_mesh": -0.03, "parting_Mo1–I3_Å": 2.93, "bonded": "Mo to 5 Mo; I to 1 Mo; I to 3 Mo; O to 3 Mo; O to 2 Mo"}, "top": {"eV_against_the_top_on_the_structures_mesh": 0.0, "parting_Mo1–I3_Å": 3.27, "bonded": "Mo to 5 Mo; I to 1 Mo; I to 3 Mo; O to 3 Mo; O to 2 Mo"}, "after": {"eV_against_the_top_on_the_structures_mesh": -0.05, "parting_Mo1–I3_Å": 3.82, "bonded": "Mo to 6 Mo; I to 1 Mo; I to 3 Mo; O to 3 Mo; O to 2 Mo"}}, "at_the_top": {"bonds_to_the_slab_Å": {"Mo1–Mo(s)": [2.62, 2.69, 2.77, 2.86, 3.29], "I2–Mo(s)": [2.85], "I3–Mo(s)": [2.87, 2.87, 3.14], "O4–Mo(s)": [2.02, 2.12, 2.23], "O5–Mo(s)": [2.01, 2.1]}, "own_bonds_Å": {"Mo1–I2": 2.8, "Mo1–I3": 3.27, "Mo1–O4": 2.02, "Mo1–O5": 2.12}, "bader_charge_e": -2.06, "bader_charges_e": {"Mo1": 0.8, "I2": -0.38, "I3": -0.36, "O4": -1.1, "O5": -1.03}, "work_function_eV": {"the_layer_alone": 5.1, "with_it": 4.68}, "wavenumbers_cm-1": "35i 46 71 82 106 114 121 156 197 253 293 318 496 525 538", "to_the_nearest_spectators_Å": ["O5–H(l) 2.65", "O4–H(l) 2.88", "I2–H(l) 3.01"], "structure_Å": "Mo1 0.00 0.00 0.83; I2 -2.09 0.46 2.64; I3 0.70 3.00 1.93; O4 1.87 -0.45 0.21; O5 0.21 -2.06 1.28; Mo(s) -1.18 0.61 -1.51; Mo(s) 0.85 -1.25 -1.60; Mo(s) 1.81 1.29 -0.82; Mo(s) -3.20 -0.14 0.09; Mo(s) -1.38 -2.09 0.05; Mo(s) -0.18 3.06 -0.79; Mo(s) 0.70 5.50 0.04; Mo(s) 2.75 3.53 -0.01; Mo(s) 3.74 -0.67 -0.77; Mo(s) 0.85 -3.66 0.09; H(l) -1.85 -3.70 0.91; H(l) 3.95 -2.43 -0.06; H(l) -3.35 1.77 0.24"}}, "doubts": ["Some of these results are doubtful; see the notes after them."], "notes_on_the_results": {"doubts": ["On PET-MAD 24 of 56 starts of MoO2I2* broke up, so it may split where it reaches the slab, as most of those starts put it in a ready hole in the layer. Its state is only the lowest that stayed whole.", "On PET-MAD 84 of 112 starts of MoO2I2* on the clean face broke up, so it may split as it lands. Its state is only the lowest that stayed whole."]}, "run_times": ["a search for a fragment's layers with the learned potential PET-MAD (92 atoms): 1,230 s on 16 vCPUs (AMD EPYC).", "anneals by molecular dynamics, and relaxations with a learned potential, and not DFT (78 atoms): 112 s on one shared H100.", "relaxations with a learned potential, and not DFT (78 atoms): 1 s on one shared H100.", "rev-vdW-DF2 relaxation of a slab in our DFT code, 5 runs (78 atoms): 66 to 80 s each on 16 vCPUs (AMD EPYC).", "rev-vdW-DF2 single point on a slab in our DFT code, with a search for lower electronic states, 4 runs (78 to 83 atoms): 27 to 554 s each on 16 vCPUs (AMD EPYC).", "a search for a fragment's poses with the learned potential PET-MAD (71 atoms): 1,011 s on 16 vCPUs (AMD EPYC).", "a search for a step's saddles with the learned potential PET-MAD, 2 runs (71 to 83 atoms): 513 to 972 s each on 16 vCPUs (AMD EPYC, Intel Xeon).", "a search for a fragment's poses among spectators with the learned potential PET-MAD (83 atoms): 983 s on 16 vCPUs (Intel Xeon).", "rev-vdW-DF2 search for a saddle and its ends in our DFT code, with the learned potential PET-MAD choosing the steps (83 atoms): 1,335 s on 16 vCPUs (Intel Xeon).", "r²SCAN+rVV10 single point on a slab in our DFT code, with a search for lower electronic states, 2 runs (78 to 83 atoms): 158 to 178 s each on 16 vCPUs (AMD EPYC).", "optB88-vdW single point on a slab in our DFT code, with a search for lower electronic states, 2 runs (78 to 83 atoms): 51 to 53 s each on 16 vCPUs (AMD EPYC, Intel Xeon).", "RPBE single point on a slab in our DFT code, with a search for lower electronic states, 2 runs (78 to 83 atoms): 73 to 86 s each on 16 vCPUs (AMD EPYC, Intel Xeon).", "rev-vdW-DF2 force constants of an adsorbate by finite differences in our DFT code (83 atoms): 423 s on 16 vCPUs (AMD EPYC)."]}